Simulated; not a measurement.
{"formula": "Rb2GeTe2Se", "space_group": "C2/m", "property": "electric field gradients and quadrupole couplings", "method": {"name": "r²SCAN+rVV10", "program": "dft", "known_error": "In our tests on 74 crystals, 83 quadrupole couplings of various elements lay typically 10% from the measured ones, and within 25% four times in five, though small ones can be far off."}, "notes": ["The gradients are for atoms at rest. Vzz is the tensor's principal value of largest size. A coupling is the size of eQVzz/h, for the isotope's tabulated quadrupole moment Q (Stone, IAEA, INDC(NDS)-0833, 2021). A site's number counts its element's sites in the structure's order.", "Spin–orbit coupling is left out, which can move the gradients at and beside Te. In our tests it moved some heavy elements' by next to nothing, and Bi's in Bi₂Se₃ by over half.", "The remaining notes are on the crystal's structure and ground state.", "The gap in r²SCAN+rVV10 is typically 20 to 30% too narrow, by our tests."], "structure": {"cell": {"a": 14.641, "b": 7.351, "c": 10.602, "beta": 125.94}, "sites": [["Rb", "4i", 0.0882, 0, 0.3553], ["Rb", "4i", 0.287, 0, 0.1657], ["Ge", "4i", 0.3868, 0, 0.8178], ["Te", "4i", 0.1938, 0, 0.7615], ["Te", "4i", 0.4009, 0, 0.5917], ["Se", "4g", 0, 0.2542, 0]], "relaxed_in": "r²SCAN+rVV10", "starting_structure": "a calculated one from the Open Quantum Materials Database"}, "values": {"sites": {"Rb1": {"Vzz_1e21_V_per_m2": 2.64, "asymmetry": 0.7, "Vzz_axis": "at 34° to its shortest bond (to Te)", "isotope": "87Rb", "quadrupole_coupling_size_MHz": 8.54, "highest_NQR_line_MHz": 4.6}, "Rb2": {"Vzz_1e21_V_per_m2": 3.07, "asymmetry": 0.26, "Vzz_axis": "at 61° to its shortest bond (to Te)", "isotope": "87Rb", "quadrupole_coupling_size_MHz": 9.91, "highest_NQR_line_MHz": 5.01}, "Ge": {"Vzz_1e21_V_per_m2": -7.45, "asymmetry": 0.65, "isotope": "73Ge", "quadrupole_coupling_size_MHz": 35.3, "highest_NQR_line_MHz": 5.68}, "Te1": {"Vzz_1e21_V_per_m2": 63.1, "asymmetry": 0.09}, "Te2": {"Vzz_1e21_V_per_m2": 66.9, "asymmetry": 0.02}, "Se": {"Vzz_1e21_V_per_m2": -35.1, "asymmetry": 0.35}}}, "ground_state": {"method": "r²SCAN+rVV10", "program": "dft", "energy_above_hull_meV_per_atom": 15, "magnetic_order": "none"}, "notes_on_the_results": {"notes": ["The remaining notes are on the crystal's structure and ground state.", "The crystal's relaxation began in space group P-1 with 12 atoms in the primitive cell, and ended within 0.03 Å of the higher symmetry of space group C2/m."]}, "run_times": {"this_property": ["r²SCAN+rVV10 single point with electric field gradients (12 atoms, 90 k-points): 24 s on 16 vCPUs (Intel Xeon)."]}}